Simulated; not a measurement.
{"formula": "Ca5As4", "space_group": "Cmce", "property": "lattice thermal conductivity", "of": {"temperature_K": 600}, "method": {"name": "the phonons' Boltzmann equation with three-phonon, four-phonon and isotope scattering, and wave-like tunnelling between branches, on forces from r²SCAN+rVV10", "program": "The DFT code, phono3py 4.13 and FourPhonon 1.3, with our own scripts for the force constants", "known_error": "In our test of r²SCAN near 300 K on 7 crystals with such strongly damped phonons, it was typically a factor of 1.4 from the measured value, and mostly too low."}, "notes": ["The conductivity is a mean over directions, for the perfect lattice as it is at 0 K, whether or not that survives to this temperature.", "The force constants were fitted to the forces in 78 randomly displaced supercells, with Born charges found by perturbation theory with r²SCAN.", "The strongest bonds set the cubic forces' share, which says little of a loosely held atom.", "The carriers' medians are weighted by the heat that each mode carries, and that of the free path needn't be the product of the other two. These medians follow whichever modes still carry the heat, so more scattering can raise them.", "Branches are counted from the lowest at each wavevector.", "The phonons' mesh has 490 wavevectors, and a listed mode's share of the heat is that of all its equivalent wavevectors together. The modes nearest Γ also stand for the longer waves that the mesh misses, so their shares, and those of the lowest frequencies, depend on the mesh.", "Tunnelling between branches is in the conductivity, and is left out of the shares of the heat and of the medians.", "An element's sites are numbered in the order in which the structure lists them.", "Wavevectors q are in the reciprocal axes of the conventional cell."], "caution": "Some of these results are doubtful; see the notes after them.", "values": {"conductivity_W_per_m_K": 1.1, "conductivity_by_axis_W_per_m_K": {"a": 1.1, "b": 0.99, "c": 1.2}, "isotopically_pure_conductivity_W_per_m_K": 1.1, "conductivity_in_100_nm_grains_W_per_m_K": 0.98, "conductivity_by_axis_within_one_100_nm_grain_W_per_m_K": {"a": 0.95, "b": 0.9, "c": 1.1}, "frequency_below_which_heat_is_carried_in_100_nm_grains_cm-1": {"50%": 55, "90%": 150}, "percent_of_heat_by_the_lowest_three_branches_in_100_nm_grains": 64, "lattice_thermal_diffusivity_mm2_per_s": 0.66, "isochoric_heat_capacity_MJ_per_m3_K": 1.64, "heat_carriers": {"median_free_path_nm": 8.4, "median_speed_km_per_s": 2.6, "median_lifetime_ps": 2.8, "percent_of_heat_capacity_that_carries_half_the_heat": 0.86}, "frequency_below_which_heat_is_carried_cm-1": {"50%": 47, "90%": 140}, "percent_of_heat_by_frequency_cm-1": {"0 to 20": 8, "20 to 40": 33, "40 to 60": 21, "60 to 80": 13, "80 to 100": 6, "100 to 120": 6, "120 to 140": 4, "140 to 160": 3, "160 to 180": 3, "over 180": 4}, "percent_of_heat_by_branch": {"1": 18, "2": 27, "3": 25, "4": 4, "5": 2, "6": 1, "7 to 54": 24}, "modes_that_carry_the_most_heat": [{"branch": 3, "at": "q = (1/5, 0, 0)", "equivalent_wavevectors": 2, "frequency_cm-1": 23, "speed_km_per_s": 5.2, "lifetime_ps": 21, "percent_of_heat": 3.6}, {"branch": 3, "at": "q = (0, 0, 1/7)", "equivalent_wavevectors": 2, "frequency_cm-1": 32, "speed_km_per_s": 5.1, "lifetime_ps": 9.9, "percent_of_heat": 2.7}, {"branch": 3, "at": "q = (1/5, 0, 1/7)", "equivalent_wavevectors": 4, "frequency_cm-1": 39, "speed_km_per_s": 5.0, "lifetime_ps": 6.6, "percent_of_heat": 2.6}, {"branch": 3, "at": "q = (0, 1/7, 0)", "equivalent_wavevectors": 2, "frequency_cm-1": 33, "speed_km_per_s": 5.2, "lifetime_ps": 9.2, "percent_of_heat": 2.6}, {"branch": 2, "at": "q = (1/5, 0, 1/7)", "equivalent_wavevectors": 4, "frequency_cm-1": 25, "speed_km_per_s": 3.2, "lifetime_ps": 14, "percent_of_heat": 2.2}, {"branch": 2, "at": "q = (1/5, 0, 0)", "equivalent_wavevectors": 2, "frequency_cm-1": 14, "speed_km_per_s": 3.2, "lifetime_ps": 32, "percent_of_heat": 2.1}, {"branch": 3, "at": "q = (1/5, 1/7, 1/7)", "equivalent_wavevectors": 8, "frequency_cm-1": 46, "speed_km_per_s": 4.3, "lifetime_ps": 3.7, "percent_of_heat": 2.0}, {"branch": 3, "at": "q = (0, 1/7, 1/7)", "equivalent_wavevectors": 4, "frequency_cm-1": 43, "speed_km_per_s": 4.6, "lifetime_ps": 5.3, "percent_of_heat": 1.9}], "heat_capacity_weighted_anharmonic_linewidth_percent_of_frequency": 4.8, "cubic_forces_at_classical_thermal_displacements_percent_of_harmonic": 27, "four_phonon_percent_of_heat_carrying_phonons_scattering": 10, "tunnelling_percent_of_conductivity": 31}, "structure": {"cell": {"a": 15.214, "b": 7.676, "c": 7.705}, "sites": [["Ca", "4a", 0, 0, 0], ["Ca", "16g", 0.1469, 0.1686, 0.3364], ["As", "8d", 0.1971, 0, 0], ["As", "8f", 0, 0.1155, 0.6155]], "relaxed_in": "r²SCAN+rVV10", "starting_structure": "a calculated one from the Open Quantum Materials Database"}, "ground_state": {"method": "r²SCAN+rVV10", "program": "dft", "energy_above_hull_meV_per_atom": 0, "magnetic_order": "none"}, "notes_on_the_results": {"notes": ["The conductivity would be 8% higher without four-phonon scattering, and unchanged in the relaxation-time approximation.", "Our own correction for the longest sound waves, which phono3py's mesh samples poorly, gives 9% of the conductivity.", "The grains' walls are taken to scatter every phonon. The conductivity in grains includes 0.33 W/(m K) of tunnelling, which was calculated again with the walls' scattering added to the modes' widths. The values by axis within one grain include tunnelling.", "Tunnelling isn't calculated again for the mean values without four-phonon scattering and with one isotope of each element, but is held at 0.33 W/(m K).", "By the fitted force constants, the lowest optical mode at Γ is 62 cm⁻¹, moving the atoms mostly along b, with 64% of its kinetic energy on As (34% on As1 and 31% on As2) and 36% on Ca (32% on Ca2); and the lowest mode of the waves that double the cell, at the zone-boundary point q = (1, 0, 0), is 23 cm⁻¹, with 51% of its kinetic energy on As (28% on As1 and 23% on As2) and 49% on Ca (44% on Ca2). Under 40 cm⁻¹ the fit can be off by tens of cm⁻¹, and can hide a weak instability. A mode can be low because its atoms are heavy, so these shares needn't show which atom is held most loosely.", "At 600 K its phonons are strongly damped. Heat then also shifts their frequencies, which is left out, and can change the value by a third or more.", "A separate calculation of its harmonic spectrum, by frozen waves, found no imaginary mode at its own wavevectors.", "The remaining notes are on the crystal's structure and ground state.", "In r²SCAN+rVV10, a gap as narrow as this crystal's is often half the real one, or less."]}, "run_times": {"this_property": ["Drawing of randomly displaced supercells: 2 s on 4 vCPUs (AMD EPYC).", "r²SCAN+rVV10 single point, 82 runs: from 12 s (54 atoms, 4 k-points) to 58 s (72 atoms, 4 k-points) on 16 vCPUs, summing to 36 min.", "r²SCAN DFPT permittivity and Born charges with their ground state (18 atoms, 48 k-points, further k-points of its own for the field's response): 4.7 min on 16 vCPUs (Intel Xeon).", "phono3py and FourPhonon, phonon Boltzmann transport with three-phonon scattering and randomly sampled four-phonon processes, after a fit of force constants to given forces (18 atoms, 490 three-phonon q-points): 6.3 min on 16 vCPUs (AMD EPYC).", "Together these used 13 vCPU-hours."]}}